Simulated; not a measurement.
{"material": "amorphous Ge₂₈Sb₂₇Te₃₉Se₆", "nominal_atomic_percent": {"Ge": 28.0, "Sb": 27.0, "Se": 6.0, "Te": 39.0}, "how_its_cells_were_made": "A learned potential (a NEP) cooled 6 melts of about 100 atoms (starting temperature 1200 K) at 0.7 to 2.1 K/ps, under 0.3 GPa, and another, PET-MAD, annealed them. VASP, in r²SCAN+rVV10 without spin, then relaxed each glass's atoms and volume at 0 K. The melts were cooled under a load, which was chosen to bring six trial glasses near their measured densities. So fast a quench leaves more disorder than a real glass has, and the composition may really crystallise or unmix.", "cell": "Number 3 of 6. One cell's values scatter about the glass's.", "atoms_in_the_cell": {"Ge": 27, "Sb": 26, "Se": 6, "Te": 38}, "structure": {"method": "A learned potential's quench, last relaxed in r²SCAN+rVV10 by our DFT code.", "cubic_cell_side_angstrom": 14.566, "positions_angstrom": {"Ge": [[5.76, 9.49, 5.21], [5.23, 8.67, 1.61], [13.81, 4.15, 12.72], [3.6, 7.19, 8.71], [1.47, 13.7, 14.0], [9.5, 6.03, 8.51], [13.02, 1.41, 12.11], [7.2, 10.12, 2.14], [3.88, 0.91, 1.95], [10.33, 1.62, 12.21], [10.23, 2.0, 7.84], [7.76, 12.03, 3.68], [1.22, 2.74, 0.14], [14.17, 8.55, 4.12], [4.31, 14.04, 5.55], [12.87, 10.58, 1.11], [8.03, 11.08, 7.96], [8.91, 6.64, 1.55], [10.66, 8.26, 8.54], [0.33, 6.5, 12.31], [1.21, 1.01, 5.25], [10.24, 11.37, 3.72], [7.71, 6.03, 4.94], [8.06, 8.47, 4.75], [10.57, 6.24, 12.3], [9.36, 8.97, 2.68], [9.89, 5.05, 14.35]], "Sb": [[1.66, 14.38, 9.02], [12.53, 5.14, 3.11], [7.69, 14.36, 0.24], [4.2, 8.78, 12.1], [4.57, 1.94, 12.67], [2.32, 9.51, 9.95], [11.09, 0.57, 1.4], [7.15, 5.18, 7.38], [4.39, 10.51, 14.4], [7.85, 8.35, 13.55], [9.69, 1.31, 3.93], [10.8, 8.8, 13.11], [2.11, 10.97, 3.45], [13.39, 8.48, 8.82], [4.38, 11.09, 8.66], [1.08, 7.7, 1.9], [6.27, 6.27, 0.92], [3.46, 8.38, 3.58], [13.25, 0.21, 3.4], [0.74, 5.8, 6.17], [13.29, 12.17, 10.81], [7.24, 11.06, 14.21], [3.8, 2.98, 8.07], [7.75, 14.45, 10.07], [3.26, 4.24, 10.67], [7.33, 8.7, 10.79]], "Se": [[1.38, 0.6, 1.55], [6.58, 11.77, 5.85], [12.16, 5.0, 11.1], [8.67, 5.98, 10.83], [5.11, 5.97, 10.2], [9.14, 2.27, 10.15]], "Te": [[1.05, 2.51, 7.55], [8.43, 2.82, 13.81], [1.06, 10.76, 0.78], [6.21, 11.53, 10.8], [4.93, 13.98, 13.87], [13.65, 8.88, 11.69], [12.59, 2.69, 4.73], [1.74, 1.46, 12.26], [11.22, 13.77, 5.2], [2.71, 6.84, 13.5], [12.19, 3.79, 0.3], [3.59, 5.59, 6.55], [1.61, 12.18, 11.07], [1.8, 13.05, 6.42], [3.82, 3.45, 0.46], [5.68, 5.17, 3.54], [12.45, 7.84, 0.86], [5.72, 8.71, 7.78], [1.08, 5.12, 3.34], [3.61, 2.03, 4.54], [7.69, 2.5, 6.9], [4.21, 12.77, 3.05], [4.42, 0.25, 9.4], [12.35, 7.04, 5.29], [1.19, 8.63, 6.26], [13.12, 10.94, 3.83], [12.85, 0.16, 9.67], [9.45, 4.75, 3.39], [10.2, 12.43, 1.26], [9.27, 13.45, 7.97], [9.82, 10.01, 10.33], [11.35, 4.44, 7.7], [13.3, 13.77, 13.68], [13.2, 11.19, 8.1], [7.1, 0.06, 3.19], [9.91, 9.67, 6.41], [9.45, 13.64, 12.29], [0.96, 5.61, 9.83]]}}, "density": {"method": "The volume that VASP's r²SCAN+rVV10 gave after the learned potential's quench.", "known_error": "It was about 4% under the measured density in 32 chalcogenide glasses and films.", "g_per_cm3": 5.61}, "thermal_conductivity": {"method": "Calculated by the harmonic theory of Allen and Feldman, in r²SCAN+rVV10 without spin, by our plane-wave PAW DFT code. That relaxed the cell's atoms again at its volume, to 0.003 eV/Å, and found its force constants by perturbation theory, at 300 eV and Γ. They were interpolated to 4×4×4 wavevectors. The long-ranged forces of the Born charges are left out in this cell, where the filled and empty levels at that k-point, which may be a defect's, lie within 0.5 eV, and the levels there are smeared by 0.05 eV. A mode's diffusivity sums its couplings to the others by the heat flux, and we gave that sum's delta function a Gaussian's standard deviation of 0.33 meV, which is four spacings of the lower half of the modes. The modes have Bose–Einstein statistics, and the structure is frozen at every temperature. Anharmonicity, the long free paths of sound waves, any electrons' heat and a film's interfaces are left out.", "known_error": "It usually reads low, and it failed its check on changes. For about 35 chalcogenide glasses and films at room temperature, it gave a median of about 0.75 of the measured value, and 0.6 to 1.15 for eight in ten. Most bulk selenides read about 0.7, as did Ge₂Sb₂Te₅, the best-measured film, while one laboratory's films and two Te-rich glasses mostly read high. It followed the changes among bulk Ge–Ga–Se glasses, but among like tellurides it did worse than assuming none. Other temperatures are unchecked, and many such glasses soften or crystallise below 600 K.", "at_300_k_w_per_m_k": 0.163, "along_x_y_and_z_at_300_k_w_per_m_k": [0.156, 0.174, 0.159], "by_temperature_w_per_m_k": {"100 K": 0.152, "150 K": 0.159, "200 K": 0.161, "250 K": 0.162, "300 K": 0.163, "400 K": 0.164, "500 K": 0.164, "600 K": 0.164}}, "notes_on_the_results": {"remarks": ["2 of the 6 melts showed Bragg peaks at first, and ended amorphous only when cooled again, faster."]}, "run_times": ["r²SCAN+rVV10 relaxation, perturbation theory and Allen–Feldman sums in our DFT code (97 atoms): 909 s on 16 vCPUs (AMD EPYC)."]}